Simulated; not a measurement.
{"film": "amorphous In–Ga–Zn oxide (In:Ga:Zn = 2:1:2)", "defect": "one H in an oxygen vacancy", "method": "Plane-wave PAW DFT in VASP 6.6.1, with the potentials In_d, Ga_d_GW, Zn, O and H, at 450 eV, in a periodic amorphous cell of about 72 metal atoms, made self-consistent at the one k-point (¼, ¼, ¼). Each run begins with a rough one in PBEsol, which in a charged cell gives a BRMIX warning, as it starts from neutral atoms. Every run is a single point at a structure that r²SCAN relaxed in our DFT code, in a cell that a learned potential had quenched. A defect's structure is a minimum from a search about one site. It needn't be the lowest there, nor its charge the stable one. The cell has one defect for about 100 O, and a uniform background cancels any charge. Its O are matched to the perfect film's by the least movement, which also names any vacant site, and a distance from the defect is from the nearest of that site and its H. r²SCAN and LAK are meta-GGAs, and HSE06 is a screened hybrid. A shift is a core electron's binding energy, as XPS sees it, less its element's mean in the perfect cell. An initial-state shift has no hole, and is that of the depth of r²SCAN's 1s level, for the metals too. A shift with the hole comes from the cost in total energy of taking an electron from one atom's O 1s, In 3d, Ga 2p or Zn 2p shell and out of the cell, while the valence electrons relax, without spin, and the atoms and the other core electrons are held. That cost less the 1s level's depth is set against its mean over eight O, or two atoms of that metal, drawn at random from the perfect cell, and the difference is added to the initial-state shift. A defect's cell is aligned with the perfect one on the levels of the half of the atoms that lie furthest from the defect. The atoms described are any hydroxyl's O, the nearest metal to any H on metal and, where electrons are trapped, the nearby metal or pair of metals whose spheres gain most s electrons in r²SCAN. Beside an H, those must also match the metals that hold the electrons in our DFT code. If that leaves no O or no metal, the most changed one is added, which is that within 4 Å whose 1s level the defect moves most, up or down. In, Ga and Zn count as bonded to O within 2.65, 2.35 and 2.5 Å, and to H within 2.45, 2.2 and 2.25, and H to O within 1.3.", "film's_making": "The film is modelled by 7 cubic, periodic and stoichiometric cells of 161 atoms, with no surface and no hydrogen of their own. A learned potential cooled each from a melt, at 10 K/ps from 1,900 to 700 K, at no pressure. 1 more of this film's cells was dropped for beginning to crystallise. r²SCAN relaxed the cells to zero pressure, though a cube keeps a shear stress of about 1 GPa, and aged them: it put a vacancy (neutral, and +2) or a proton at each O, or a hydride beside each metal atom, relaxed, undid that and relaxed again, and kept any form that was over 0.04 eV lower with no O–O or metal–metal bond. A wider search can still find lower ones. A sputtered or ALD film isn't made so, and its structure may differ.", "known_errors": "An initial-state shift can have the wrong sign beside a defect: in our first 450 or so defects, r²SCAN's hole added 0.4 to 1.0 eV at a hydroxyl, and took 0.3 to 1.0 eV from a metal with trapped electrons, 0.2 ± 0.1 from a hydride's metal and 0.1 ± 0.2 from an O beside a vacancy. Beside a charged defect that was alone, with no free carriers, the shifts would be roughly 0.2 eV higher for each positive charge and lower for each negative one, which can be 100% of them, and that isn't added. The few drawn atoms leave the zero of the shifts with a hole unsure by about 0.04 eV, or 8% of a shift of 0.5 eV. In five defects' cells, a cutoff of 600 eV or four k-points moved r²SCAN's shifts by at most 0.01 eV, or 2% of their mean size. Between gases, such shifts were within about 5% of those of PySCF with all electrons, though each metal had only two or three gases. No larger cell was tried, and no second code has repeated a film.", "lab_check": "Against hydroxyls' measured O 1s shifts in eight crystalline hydroxides and oxyhydroxides, r²SCAN's were 14% (0.16 eV) off on average, mostly too small, which passes our bar of 25%. LAK's and HSE06's were 12% off. In amorphous InGaZnO₄, ZnGa₂O₄ and ZnAl₂O₄, seven separations of O 1s from a metal's line, less the same in that metal's own oxide, were 92% (0.23 eV) off in r²SCAN, which misses that bar, though the sources themselves scatter by 0.1 to 0.3 eV. The shifts of metal–metal bonds in GaSe and InSe had the right sign and were 33% too small, but are too few for a test. No shift at a vacancy or a hydride was checked.", "series": "XPS shifts: single H atoms in oxygen vacancies in amorphous In–Ga–Zn oxide (In:Ga:Zn = 2:1:2)", "cell": {"name": "cell 4, site 117", "atoms_with_no_defect": "In28 Ga14 Zn28 O91", "side_Å": 12.72, "film's_density_g/cm³": 6.03}, "charge": "+1", "hydrogen_is": "H on metal", "metals_about_the_vacant_site_in_the_perfect_film": "In2Zn2", "atoms_within_4_Å_of_the_defect_or_described_below,_by_their_numbers_in_this_cell,_xyz_in_Å": "the vacant site: 0.09 -0.58 0.15; H 160: 0.00 0.00 0.00; In 18: 0.15 0.55 -1.65; In 26: 1.49 -2.05 -1.03; O 153: 2.09 -1.76 0.94; Zn 49: 1.25 -0.59 2.42; O 144: 0.26 -1.35 -2.62; O 155: 2.66 -0.15 -1.30; O 90: -0.63 2.92 0.36; Zn 47: -2.05 -1.46 2.22; O 111: -0.21 -1.40 3.22; O 81: -1.58 1.53 -2.48; O 87: -2.73 -1.02 -1.62; O 154: -2.58 0.35 2.24; O 149: -2.44 -2.83 0.89; O 109: 0.33 -3.89 -1.04; O 115: 1.19 1.79 -2.89; Zn 42: -1.91 2.87 -1.06; O 79: 2.73 0.57 2.40; In 4: 3.76 -0.23 0.47; O 120: -3.44 1.68 -0.71; Ga 34: -3.67 1.00 0.92; Zn 61: -1.50 -4.16 -0.11", "atoms": [{"line": "O 1s of atom 87", "is": "the most changed O within 4 Å", "neighbours_(and_how_many_O_each_metal_has)": "Ga at 1.82 Å (4 O), Ga at 1.85 Å (5 O), Zn at 2.10 Å (5 O)", "from_the_defect_Å": 3.34, "in_the_perfect_film": "Ga at 1.84 Å (4 O), Ga at 1.88 Å (5 O), In at 2.38 Å (5 O)", "moved_from_there_Å": 0.37, "initial-state_shift_in_r²SCAN_eV": -0.51, "of_which_the_change_from_the_perfect_film_eV": -0.53, "shift_with_the_hole_eV": {"r²SCAN": -0.17, "LAK": -0.15, "HSE06": -0.18}}, {"line": "In 3d of atom 18", "is": "the nearest metal to an H on metal", "neighbours": "O at 2.03, 2.14, 2.15 and 2.63 Å; H at 1.75 Å; nearest metal In at 2.99 Å", "from_the_defect_Å": 1.75, "in_the_perfect_film": "O at 2.11, 2.11, 2.13, 2.14 and 2.38 Å; nearest metal In at 3.03 Å", "moved_from_there_Å": 0.56, "initial-state_shift_in_r²SCAN_eV": 0.15, "of_which_the_change_from_the_perfect_film_eV": -0.11, "shift_with_the_hole_eV": {"r²SCAN": 0.01, "LAK": -0.01, "HSE06": -0.04}}], "other_atoms_within_4_Å": {"columns": "the atom (and its neighbours), its distance from the defect in Å, its initial-state shift in r²SCAN, and the change in that from the perfect film, in eV", "rows": ["In 26 (5 O, was 6 O) 2.35 0.07 0.23", "O 153 (In3Zn) 2.45 0.26 0.16", "Zn 49 (3 O, was 4 O) 2.55 0.76 0.71", "O 144 (In3, was In3Ga) 2.88 -0.12 -0.19", "O 155 (In3Zn) 2.96 -0.41 0.00", "O 90 (InZn2) 3.01 -0.10 0.00", "Zn 47 (4 O) 3.10 0.02 0.16", "O 111 (In2Zn2) 3.19 0.34 0.28", "O 81 (In2GaZn) 3.31 0.07 -0.17", "O 154 (InGaZn) 3.44 -0.04 0.16", "O 149 (Zn3) 3.46 -0.14 -0.24", "O 109 (In2GaZn) 3.52 0.65 0.29", "O 115 (In2Zn) 3.60 -0.45 0.10", "Zn 42 (4 O) 3.60 -0.54 -0.09", "O 79 (InZn3) 3.66 0.17 0.35", "In 4 (6 O) 3.71 0.16 0.17", "O 120 (Ga2Zn) 3.90 -0.42 -0.11", "Ga 34 (4 O) 3.91 -0.16 0.07", "Zn 61 (5 O) 3.92 0.33 0.07"]}, "initial-state_shifts_in_r²SCAN_of_the_cell's_90_O": {"mean_change_from_the_perfect_film_of_the_13_within_4_Å_eV": 0.01, "greatest_eV": {"here": 0.89, "at_the_same_sites_in_the_perfect_film": 0.84}, "number_over_+0.8_eV": {"here": 3, "at_the_same_sites_in_the_perfect_film": 3}}, "rough_addition_to_the_shifts_beside_the_defect_if_it_were_alone,_with_no_background_or_free_carriers,_as_a_point_charge_in_the_film's_calculated_static_permittivity_eV": 0.2, "mean_seconds_for_one_hole_on_16_vCPUs,_with_the_last_two_starting_from_r²SCAN's_orbitals": {"the start in PBEsol": 220, "r²SCAN": 382, "LAK": 473, "HSE06": 2616}, "run_times": ["r²SCAN ground state, with core levels and field gradients, in VASP, 2 runs (161 atoms): 385 to 863 s each on 16 vCPUs (AMD EPYC, Intel Xeon).", "single points with a core hole in r²SCAN, then LAK, then HSE06, in VASP, 2 runs (161 atoms): 3,135 to 4,252 s each on 16 vCPUs (AMD EPYC, Intel Xeon).", "LAK ground state, with core levels and field gradients, in VASP (161 atoms): 551 s on 16 vCPUs (Intel Xeon).", "HSE06 ground state, with core levels and field gradients, in VASP (161 atoms): 2,587 s on 16 vCPUs (Intel Xeon)."]}